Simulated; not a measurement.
{"material": "amorphous Si₀.₈Mg₀.₂O₁.₈ on GaN", "family": "amorphous insulators on GaN and silicon carbide", "design": {"channel": "GaN", "host": "Si", "guest": "Mg", "share": 0.2, "nitrogen": 0}, "what": "one periodic stack of amorphous Si₀.₈Mg₀.₂O₁.₈ and GaN(0001), with two interfaces", "formula": "Ga120Mg9H18N120O90Si36", "method": "Quenched from the melt with the learned potential PET-MAD, and partly relaxed in r²SCAN with the channel's inner planes held. The barriers use this stack's line-up, HSE06 edges for the channel, and dielectric-dependent PBE0 edges for the vibrating glass. The channel is two mirrored halves, whose backs are capped with hydrogen and face each other across a gap.", "check_against_measurements": {"summary": "Barriers for holes were compared with 18 photoemission values from three groups, mostly of simple oxides on GaN. A change of insulator within one group's values was 0.63 eV off, against 1.03 eV for predicting no change, but among the metal oxides alone it was hardly better than predicting no change. Barriers for electrons failed the same check (1.6 eV off, no better than no change), and oxynitrides, the interface's own dipole and the other properties are unchecked.", "properties": {"barrier for holes": {"bar": "missed, with an error in a change of 0.63 eV, where 0.5 was allowed and predicting no change gives 1.03", "least_change_taken_as_resolved": "0.65 eV"}}, "failed": {"barrier for electrons": "an error in a change of 1.63 eV, against a bar of 0.50 and 1.60 for predicting no change"}}, "known_limit": "Against 12 measured cases on GaN and SiC, ten of this method's conduction edges were within about 0.8 eV, as often high as low. MgO's was about 3 eV too low, and that of an oxide of Al and Ti 1.5 eV too high. So a change in the barrier for electrons between insulators was no better than predicting none.", "caveats": ["By our own rule, a cell is partly crystallised if its cations' strongest Bragg peak is over half a perfect crystal's. Glassy ones have 0.15 to 0.4 of it, and some lie between.", "The hybrid's gaps of these glasses can miss those of real films by about 2 eV either way. Silica's is 9.9 eV against a measured 8.9 (Afanas'ev and Stesmans, 2000), and MgO's barriers on GaN are 2.3 eV for holes and 0.1 for electrons, against a measured 1.2 and 2.8 (Supardan and colleagues, 2019)."], "against_photoemission": "This very pair wasn't compared. In the check's SiO₂ on GaN, the barrier for holes is within 0.1 eV of the median of 2 series of measurements (whose values span 1.2 eV). This design may miss by another amount.", "quench_ps": 13.8, "partly_crystallised": false, "strongest_bragg_peak_of_the_cations": 0.172, "barriers_ev": {"electrons": 4.609, "holes": 0.944}, "r2scan_gap_at_one_k_point_ev": 0.972, "largest_force_left_ev_angstrom": 0.11, "structure_from_learned_potential": {"lattice_angstrom": [[9.567, 5.524, 0.0], [-9.567, 5.524, 0.0], [0.0, 0.0, 48.021]], "sites_fractional": [["Ga", 0.0008, 0.5002, 0.5838], ["Ga", 0.1597, 0.8254, 0.5847], ["Ga", 0.0003, 0.9978, 0.5762], ["Ga", 0.1818, 0.3267, 0.5855], ["Ga", 0.3412, 0.6734, 0.5847], ["Ga", 0.3446, 0.1654, 0.5863], ["Ga", 0.5045, 0.5029, 0.5832], ["Ga", 0.6716, 0.8394, 0.5838], ["Ga", 0.496, 0.0166, 0.5848], ["Ga", 0.645, 0.316, 0.5895], ["Ga", 0.8279, 0.6612, 0.5831], ["Ga", 0.8367, 0.1701, 0.5819], ["N", 0.1692, 0.6642, 0.5713], ["N", 0.3185, 0.9874, 0.57], ["N", 0.1712, 0.1598, 0.5698], ["N", 0.336, 0.5023, 0.572], ["N", 0.5058, 0.846, 0.572], ["N", 0.4985, 0.3364, 0.5702], ["N", 0.669, 0.6735, 0.5703], ["N", 0.8375, 0.0052, 0.569], ["N", 0.6724, 0.1712, 0.5706], ["N", 0.828, 0.4931, 0.5719], ["N", 0.9939, 0.8273, 0.5705], ["N", 0.0119, 0.3346, 0.5734], ["Ga", 0.1675, 0.6667, 0.5305], ["Ga", 0.3313, 0.9987, 0.5302], ["Ga", 0.1698, 0.1678, 0.5293], ["Ga", 0.3341, 0.5006, 0.5307], ["Ga", 0.5008, 0.836, 0.5308], ["Ga", 0.5007, 0.3332, 0.5304], ["Ga", 0.667, 0.6674, 0.5298], ["Ga", 0.8321, 0.0004, 0.5286], ["Ga", 0.6663, 0.1681, 0.5303], ["Ga", 0.8309, 0.4972, 0.5312], ["Ga", 0.9996, 0.8306, 0.5292], ["Ga", 0.0025, 0.3341, 0.5308], ["N", 0.0, 0.5, 0.5169], ["N", 0.1667, 0.8333, 0.5169], ["N", 0.0, 0.0, 0.5169], ["N", 0.1667, 0.3333, 0.5169], ["N", 0.3333, 0.6667, 0.5169], ["N", 0.3333, 0.1667, 0.5169], ["N", 0.5, 0.5, 0.5169], ["N", 0.6667, 0.8333, 0.5169], ["N", 0.5, 0.0, 0.5169], ["N", 0.6667, 0.3333, 0.5169], ["N", 0.8333, 0.6667, 0.5169], ["N", 0.8333, 0.1667, 0.5169], ["Ga", 0.0, 0.5, 0.4761], ["Ga", 0.1667, 0.8333, 0.4761], ["Ga", 0.0, 0.0, 0.4761], ["Ga", 0.1667, 0.3333, 0.4761], ["Ga", 0.3333, 0.6667, 0.4761], ["Ga", 0.3333, 0.1667, 0.4761], ["Ga", 0.5, 0.5, 0.4761], ["Ga", 0.6667, 0.8333, 0.4761], ["Ga", 0.5, 0.0, 0.4761], ["Ga", 0.6667, 0.3333, 0.4761], ["Ga", 0.8333, 0.6667, 0.4761], ["Ga", 0.8333, 0.1667, 0.4761], ["N", 0.1667, 0.6667, 0.4628], ["N", 0.3333, 1.0, 0.4628], ["N", 0.1667, 0.1667, 0.4628], ["N", 0.3333, 0.5, 0.4628], ["N", 0.5, 0.8333, 0.4628], ["N", 0.5, 0.3333, 0.4628], ["N", 0.6667, 0.6667, 0.4628], ["N", 0.8333, 1.0, 0.4628], ["N", 0.6667, 0.1667, 0.4628], ["N", 0.8333, 0.5, 0.4628], ["N", 0.0, 0.8333, 0.4628], ["N", 1.0, 0.3333, 0.4628], ["Ga", 0.1667, 0.6667, 0.422], ["Ga", 0.3333, 1.0, 0.422], ["Ga", 0.1667, 0.1667, 0.422], ["Ga", 0.3333, 0.5, 0.422], ["Ga", 0.5, 0.8333, 0.422], ["Ga", 0.5, 0.3333, 0.422], ["Ga", 0.6667, 0.6667, 0.422], ["Ga", 0.8333, 1.0, 0.422], ["Ga", 0.6667, 0.1667, 0.422], ["Ga", 0.8333, 0.5, 0.422], ["Ga", 0.0, 0.8333, 0.422], ["Ga", 1.0, 0.3333, 0.422], ["N", 0.0, 0.5, 0.4087], ["N", 0.1667, 0.8333, 0.4087], ["N", 0.0, 0.0, 0.4087], ["N", 0.1667, 0.3333, 0.4087], ["N", 0.3333, 0.6667, 0.4087], ["N", 0.3333, 0.1667, 0.4087], ["N", 0.5, 0.5, 0.4087], ["N", 0.6667, 0.8333, 0.4087], ["N", 0.5, 0.0, 0.4087], ["N", 0.6667, 0.3333, 0.4087], ["N", 0.8333, 0.6667, 0.4087], ["N", 0.8333, 0.1667, 0.4087], ["Ga", 0.0, 0.5, 0.3679], ["Ga", 0.1667, 0.8333, 0.3679], ["Ga", 0.0, 0.0, 0.3679], ["Ga", 0.1667, 0.3333, 0.3679], ["Ga", 0.3333, 0.6667, 0.3679], ["Ga", 0.3333, 0.1667, 0.3679], ["Ga", 0.5, 0.5, 0.3679], ["Ga", 0.6667, 0.8333, 0.3679], ["Ga", 0.5, 0.0, 0.3679], ["Ga", 0.6667, 0.3333, 0.3679], ["Ga", 0.8333, 0.6667, 0.3679], ["Ga", 0.8333, 0.1667, 0.3679], ["N", 0.1667, 0.6667, 0.3546], ["N", 0.3333, 1.0, 0.3546], ["N", 0.1667, 0.1667, 0.3546], ["N", 0.3333, 0.5, 0.3546], ["N", 0.5, 0.8333, 0.3546], ["N", 0.5, 0.3333, 0.3546], ["N", 0.6667, 0.6667, 0.3546], ["N", 0.8333, 1.0, 0.3546], ["N", 0.6667, 0.1667, 0.3546], ["N", 0.8333, 0.5, 0.3546], ["N", 0.0, 0.8333, 0.3546], ["N", 1.0, 0.3333, 0.3546], ["H", 0.3333, 1.0, 0.3334], ["H", 0.1667, 0.1667, 0.3334], ["H", 0.3333, 0.5, 0.3334], ["H", 0.5, 0.8333, 0.3334], ["H", 0.6667, 0.6667, 0.3334], ["H", 0.6667, 0.1667, 0.3334], ["H", 0.8333, 0.5, 0.3334], ["H", 0.0, 0.8333, 0.3334], ["H", 1.0, 0.3333, 0.3334], ["Ga", 0.9996, 0.5018, 0.9993], ["Ga", 0.1658, 0.8302, 0.9994], ["Ga", 0.0046, 0.9963, 0.0006], ["Ga", 0.1665, 0.3372, 0.0016], ["Ga", 0.332, 0.6671, 0.9989], ["Ga", 0.3364, 0.1677, 0.0069], ["Ga", 0.4956, 0.4993, 0.9999], ["Ga", 0.6668, 0.8324, 0.0061], ["Ga", 0.5089, 0.0032, 0.9979], ["Ga", 0.6704, 0.3313, 0.0009], ["Ga", 0.8342, 0.666, 0.002], ["Ga", 0.8377, 0.1624, 0.9991], ["N", 0.1683, 0.6669, 0.0137], ["N", 0.3373, 0.9991, 0.0116], ["N", 0.1682, 0.1675, 0.0137], ["N", 0.3344, 0.5039, 0.0142], ["N", 0.501, 0.8351, 0.0131], ["N", 0.5024, 0.3356, 0.0138], ["N", 0.6639, 0.6636, 0.0133], ["N", 0.8369, 0.9961, 0.0141], ["N", 0.6731, 0.1654, 0.0136], ["N", 0.8312, 0.4974, 0.0145], ["N", 0.0031, 0.834, 0.0149], ["N", 0.9974, 0.3331, 0.013], ["Ga", 0.1666, 0.6661, 0.0538], ["Ga", 0.3336, 0.9975, 0.0541], ["Ga", 0.1655, 0.1669, 0.055], ["Ga", 0.3337, 0.5014, 0.0542], ["Ga", 0.4983, 0.8333, 0.0543], ["Ga", 0.5023, 0.3354, 0.0549], ["Ga", 0.6665, 0.6651, 0.0548], ["Ga", 0.8348, 0.001, 0.0549], ["Ga", 0.6679, 0.1664, 0.0538], ["Ga", 0.8337, 0.4993, 0.0544], ["Ga", 0.0009, 0.8336, 0.0546], ["Ga", 0.9989, 0.3339, 0.0537], ["N", 0.0, 0.5, 0.0674], ["N", 0.1667, 0.8333, 0.0674], ["N", 0.0, 0.0, 0.0674], ["N", 0.1667, 0.3333, 0.0674], ["N", 0.3333, 0.6667, 0.0674], ["N", 0.3333, 0.1667, 0.0674], ["N", 0.5, 0.5, 0.0674], ["N", 0.6667, 0.8333, 0.0674], ["N", 0.5, 0.0, 0.0674], ["N", 0.6667, 0.3333, 0.0674], ["N", 0.8333, 0.6667, 0.0674], ["N", 0.8333, 0.1667, 0.0674], ["Ga", 0.0, 0.5, 0.1082], ["Ga", 0.1667, 0.8333, 0.1082], ["Ga", 0.0, 0.0, 0.1082], ["Ga", 0.1667, 0.3333, 0.1082], ["Ga", 0.3333, 0.6667, 0.1082], ["Ga", 0.3333, 0.1667, 0.1082], ["Ga", 0.5, 0.5, 0.1082], ["Ga", 0.6667, 0.8333, 0.1082], ["Ga", 0.5, 0.0, 0.1082], ["Ga", 0.6667, 0.3333, 0.1082], ["Ga", 0.8333, 0.6667, 0.1082], ["Ga", 0.8333, 0.1667, 0.1082], ["N", 0.1667, 0.6667, 0.1215], ["N", 0.3333, 1.0, 0.1215], ["N", 0.1667, 0.1667, 0.1215], ["N", 0.3333, 0.5, 0.1215], ["N", 0.5, 0.8333, 0.1215], ["N", 0.5, 0.3333, 0.1215], ["N", 0.6667, 0.6667, 0.1215], ["N", 0.8333, 1.0, 0.1215], ["N", 0.6667, 0.1667, 0.1215], ["N", 0.8333, 0.5, 0.1215], ["N", 0.0, 0.8333, 0.1215], ["N", 1.0, 0.3333, 0.1215], ["Ga", 0.1667, 0.6667, 0.1623], ["Ga", 0.3333, 1.0, 0.1623], ["Ga", 0.1667, 0.1667, 0.1623], ["Ga", 0.3333, 0.5, 0.1623], ["Ga", 0.5, 0.8333, 0.1623], ["Ga", 0.5, 0.3333, 0.1623], ["Ga", 0.6667, 0.6667, 0.1623], ["Ga", 0.8333, 1.0, 0.1623], ["Ga", 0.6667, 0.1667, 0.1623], ["Ga", 0.8333, 0.5, 0.1623], ["Ga", 0.0, 0.8333, 0.1623], ["Ga", 1.0, 0.3333, 0.1623], ["N", 0.0, 0.5, 0.1756], ["N", 0.1667, 0.8333, 0.1756], ["N", 0.0, 0.0, 0.1756], ["N", 0.1667, 0.3333, 0.1756], ["N", 0.3333, 0.6667, 0.1756], ["N", 0.3333, 0.1667, 0.1756], ["N", 0.5, 0.5, 0.1756], ["N", 0.6667, 0.8333, 0.1756], ["N", 0.5, 0.0, 0.1756], ["N", 0.6667, 0.3333, 0.1756], ["N", 0.8333, 0.6667, 0.1756], ["N", 0.8333, 0.1667, 0.1756], ["Ga", 0.0, 0.5, 0.2163], ["Ga", 0.1667, 0.8333, 0.2163], ["Ga", 0.0, 0.0, 0.2163], ["Ga", 0.1667, 0.3333, 0.2163], ["Ga", 0.3333, 0.6667, 0.2163], ["Ga", 0.3333, 0.1667, 0.2163], ["Ga", 0.5, 0.5, 0.2163], ["Ga", 0.6667, 0.8333, 0.2163], ["Ga", 0.5, 0.0, 0.2163], ["Ga", 0.6667, 0.3333, 0.2163], ["Ga", 0.8333, 0.6667, 0.2163], ["Ga", 0.8333, 0.1667, 0.2163], ["N", 0.1667, 0.6667, 0.2297], ["N", 0.3333, 1.0, 0.2297], ["N", 0.1667, 0.1667, 0.2297], ["N", 0.3333, 0.5, 0.2297], ["N", 0.5, 0.8333, 0.2297], ["N", 0.5, 0.3333, 0.2297], ["N", 0.6667, 0.6667, 0.2297], ["N", 0.8333, 1.0, 0.2297], ["N", 0.6667, 0.1667, 0.2297], ["N", 0.8333, 0.5, 0.2297], ["N", 0.0, 0.8333, 0.2297], ["N", 1.0, 0.3333, 0.2297], ["H", 0.3333, 1.0, 0.2509], ["H", 0.1667, 0.1667, 0.2509], ["H", 0.3333, 0.5, 0.2509], ["H", 0.5, 0.8333, 0.2509], ["H", 0.6667, 0.6667, 0.2509], ["H", 0.6667, 0.1667, 0.2509], ["H", 0.8333, 0.5, 0.2509], ["H", 0.0, 0.8333, 0.2509], ["H", 1.0, 0.3333, 0.2509], ["O", 0.7302, 0.7683, 0.7143], ["O", 0.0866, 0.2157, 0.6599], ["O", 0.689, 0.086, 0.8363], ["O", 0.3113, 0.8081, 0.6621], ["O", 0.9326, 0.3834, 0.7316], ["O", 0.8362, 0.6477, 0.6244], ["Mg", 0.1585, 0.0939, 0.9288], ["O", 0.005, 0.9199, 0.6986], ["O", 0.857, 0.1231, 0.9629], ["O", 0.9916, 0.5372, 0.9627], ["O", 0.8355, 0.6077, 0.8727], ["Si", 0.5479, 0.5021, 0.7828], ["O", 0.7001, 0.3809, 0.629], ["O", 0.6052, 0.8851, 0.7952], ["O", 0.3349, 0.6862, 0.7886], ["O", 0.3385, 0.1251, 0.7888], ["O", 0.1069, 0.6108, 0.7622], ["O", 0.196, 0.7959, 0.8598], ["O", 0.4683, 0.481, 0.9622], ["Si", 0.4965, 0.7321, 0.7835], ["O", 0.2027, 0.5766, 0.694], ["Si", 0.9913, 0.6552, 0.6362], ["O", 0.5298, 0.6206, 0.7984], ["O", 0.2527, 0.2754, 0.6173], ["O", 0.223, 0.1461, 0.7167], ["O", 0.0149, 0.0101, 0.7522], ["O", 0.9402, 0.6104, 0.7229], ["O", 0.3927, 0.3733, 0.7765], ["O", 0.8501, 0.6749, 0.9649], ["Si", 0.608, 0.1673, 0.943], ["Mg", 0.0039, 0.5016, 0.6957], ["O", 0.4119, 0.0632, 0.7025], ["Si", 0.9824, 0.0748, 0.7805], ["O", 0.3161, 0.2786, 0.9325], ["Si", 0.4926, 0.4573, 0.685], ["Mg", 0.671, 0.8961, 0.6986], ["O", 0.956, 0.0086, 0.8592], ["Si", 0.9526, 0.1833, 0.6785], ["O", 0.7907, 0.3468, 0.8202], ["O", 0.5086, 0.7809, 0.9164], ["Si", 0.68, 0.5146, 0.6366], ["Si", 0.2989, 0.2422, 0.7971], ["O", 0.1767, 0.3576, 0.9646], ["O", 0.5294, 0.73, 0.7501], ["Si", 0.7027, 0.6308, 0.8661], ["O", 0.9743, 0.0684, 0.915], ["Si", 0.8902, 0.0196, 0.9457], ["O", 0.8059, 0.0332, 0.6674], ["Si", 0.9876, 0.6758, 0.9529], ["O", 0.4855, 0.171, 0.9248], ["Si", 0.3511, 0.6816, 0.9289], ["O", 0.8427, 0.4811, 0.7726], ["Si", 0.4617, 0.0909, 0.7834], ["O", 0.5417, 0.2363, 0.837], ["O", 0.641, 0.0392, 0.7189], ["O", 0.5591, 0.5155, 0.6192], ["Si", 0.2474, 0.264, 0.6512], ["O", 0.012, 0.8238, 0.8334], ["O", 0.3459, 0.2958, 0.8292], ["O", 0.7523, 0.8678, 0.9399], ["O", 0.5701, 0.9626, 0.6376], ["O", 0.5503, 0.0262, 0.9611], ["Si", 0.3459, 0.1609, 0.6959], ["O", 0.2879, 0.1513, 0.6637], ["Mg", 0.3788, 0.8222, 0.8737], ["O", 0.1104, 0.794, 0.6217], ["Si", 0.0528, 0.044, 0.7196], ["Si", 0.3276, 0.7268, 0.6902], ["O", 0.9199, 0.2178, 0.8832], ["O", 0.6485, 0.533, 0.6691], ["O", 0.0881, 0.6108, 0.819], ["Si", 0.9533, 0.5208, 0.7478], ["O", 0.4523, 0.0149, 0.8816], ["O", 0.4866, 0.8186, 0.8442], ["Si", 0.848, 0.5428, 0.9022], ["O", 0.8182, 0.1635, 0.6214], ["O", 0.482, 0.1499, 0.6084], ["O", 0.8889, 0.1393, 0.7723], ["O", 0.9914, 0.5155, 0.6228], ["Si", 0.6832, 0.2276, 0.8415], ["O", 0.743, 0.8854, 0.62], ["Si", 0.44, 0.8068, 0.646], ["O", 0.7189, 0.2735, 0.8734], ["Si", 0.313, 0.4109, 0.9455], ["O", 0.6328, 0.2976, 0.9639], ["O", 0.3822, 0.8251, 0.7171], ["O", 0.4035, 0.2372, 0.88], ["Si", 0.3915, 0.0996, 0.8958], ["O", 0.4676, 0.0034, 0.8092], ["O", 0.9257, 0.4497, 0.9009], ["Mg", 0.8468, 0.3393, 0.641], ["O", 0.9679, 0.1375, 0.7103], ["Mg", 0.5324, 0.3693, 0.9352], ["O", 0.4859, 0.5529, 0.7092], ["O", 0.6317, 0.5621, 0.7535], ["Mg", 0.8335, 0.1852, 0.739], ["O", 0.4786, 0.3181, 0.6989], ["O", 0.7566, 0.7558, 0.8433], ["O", 0.35, 0.7012, 0.9622], ["Si", 0.5609, 0.9418, 0.8228], ["O", 0.9087, 0.9533, 0.8047], ["O", 0.1316, 0.8163, 0.9622], ["Si", 0.8289, 0.2836, 0.896], ["O", 0.9748, 0.6854, 0.9188], ["O", 0.1356, 0.187, 0.7938], ["O", 0.6681, 0.6883, 0.8949], ["Mg", 0.1515, 0.8059, 0.8983], ["Si", 0.468, 0.3171, 0.8507], ["O", 0.3608, 0.4142, 0.6644], ["O", 0.7353, 0.9516, 0.8901], ["Si", 0.1861, 0.6805, 0.7906], ["Si", 0.7361, 0.0085, 0.636], ["O", 0.4362, 0.0063, 0.7547], ["Si", 0.6635, 0.8155, 0.91], ["O", 0.2049, 0.8336, 0.7998], ["O", 0.3177, 0.5214, 0.9231], ["O", 0.2294, 0.0037, 0.9063], ["Si", 0.9085, 0.8864, 0.8342], ["O", 0.2644, 0.7265, 0.9095], ["O", 0.4911, 0.762, 0.6754], ["O", 0.9593, 0.625, 0.6685], ["O", 0.5682, 0.483, 0.8578], ["O", 0.3899, 0.6961, 0.6214], ["Si", 0.7238, 0.3784, 0.7932], ["Si", 0.4755, 0.9913, 0.7234], ["Si", 0.5988, 0.6554, 0.7321], ["O", 0.639, 0.4582, 0.8019], ["O", 0.6145, 0.2321, 0.778], ["O", 0.0167, 0.0111, 0.9621], ["O", 0.7415, 0.2014, 0.9238], ["Si", 0.8969, 0.0619, 0.884], ["Mg", 0.8925, 0.7238, 0.7008], ["O", 0.9162, 0.3067, 0.6754], ["Si", 0.1233, 0.7696, 0.83], ["O", 0.7046, 0.4697, 0.9176]]}, "structure_after_r2scan": {"lattice_angstrom": [[9.567, 5.524, 0.0], [-9.567, 5.524, 0.0], [0.0, 0.0, 48.021]], "sites_fractional": [["Ga", 0.9978, 0.4992, 0.5838], ["Ga", 0.1565, 0.8241, 0.5846], ["Ga", 0.999, 0.9983, 0.5768], ["Ga", 0.1787, 0.3264, 0.5854], ["Ga", 0.3381, 0.673, 0.5849], ["Ga", 0.342, 0.1649, 0.5862], ["Ga", 0.5015, 0.5031, 0.5828], ["Ga", 0.6697, 0.8395, 0.5842], ["Ga", 0.4935, 0.0156, 0.5852], ["Ga", 0.641, 0.3147, 0.5895], ["Ga", 0.8256, 0.661, 0.5831], ["Ga", 0.8336, 0.1693, 0.5824], ["N", 0.1667, 0.6633, 0.5712], ["N", 0.3161, 0.9861, 0.5699], ["N", 0.1698, 0.1601, 0.5696], ["N", 0.3333, 0.5024, 0.5718], ["N", 0.5038, 0.8453, 0.5721], ["N", 0.4963, 0.3362, 0.57], ["N", 0.6675, 0.6741, 0.5702], ["N", 0.8361, 0.0055, 0.5693], ["N", 0.67, 0.1706, 0.5705], ["N", 0.826, 0.4934, 0.5717], ["N", 0.9917, 0.8275, 0.5704], ["N", 0.0087, 0.3336, 0.5732], ["Ga", 0.1673, 0.6666, 0.5306], ["Ga", 0.3311, 0.9984, 0.5303], ["Ga", 0.1695, 0.1675, 0.5294], ["Ga", 0.3336, 0.5007, 0.5308], ["Ga", 0.5005, 0.8361, 0.5312], ["Ga", 0.5006, 0.3333, 0.5304], ["Ga", 0.6669, 0.6677, 0.53], ["Ga", 0.832, 0.0005, 0.529], ["Ga", 0.6661, 0.1681, 0.5305], ["Ga", 0.8307, 0.4973, 0.5312], ["Ga", 0.9994, 0.8308, 0.5294], ["Ga", 0.0021, 0.334, 0.531], ["N", 0.0, 0.5, 0.5169], ["N", 0.1667, 0.8333, 0.5169], ["N", 0.0, 0.0, 0.5169], ["N", 0.1667, 0.3333, 0.5169], ["N", 0.3333, 0.6667, 0.5169], ["N", 0.3333, 0.1667, 0.5169], ["N", 0.5, 0.5, 0.5169], ["N", 0.6667, 0.8333, 0.5169], ["N", 0.5, 0.0, 0.5169], ["N", 0.6667, 0.3333, 0.5169], ["N", 0.8333, 0.6667, 0.5169], ["N", 0.8333, 0.1667, 0.5169], ["Ga", 0.0, 0.5, 0.4761], ["Ga", 0.1667, 0.8333, 0.4761], ["Ga", 0.0, 0.0, 0.4761], ["Ga", 0.1667, 0.3333, 0.4761], ["Ga", 0.3333, 0.6667, 0.4761], ["Ga", 0.3333, 0.1667, 0.4761], ["Ga", 0.5, 0.5, 0.4761], ["Ga", 0.6667, 0.8333, 0.4761], ["Ga", 0.5, 0.0, 0.4761], ["Ga", 0.6667, 0.3333, 0.4761], ["Ga", 0.8333, 0.6667, 0.4761], ["Ga", 0.8333, 0.1667, 0.4761], ["N", 0.1667, 0.6667, 0.4628], ["N", 0.3333, 1.0, 0.4628], ["N", 0.1667, 0.1667, 0.4628], ["N", 0.3333, 0.5, 0.4628], ["N", 0.5, 0.8333, 0.4628], ["N", 0.5, 0.3333, 0.4628], ["N", 0.6667, 0.6667, 0.4628], ["N", 0.8333, 1.0, 0.4628], ["N", 0.6667, 0.1667, 0.4628], ["N", 0.8333, 0.5, 0.4628], ["N", 0.0, 0.8333, 0.4628], ["N", 1.0, 0.3333, 0.4628], ["Ga", 0.1667, 0.6667, 0.422], ["Ga", 0.3333, 1.0, 0.422], ["Ga", 0.1667, 0.1667, 0.422], ["Ga", 0.3333, 0.5, 0.422], ["Ga", 0.5, 0.8333, 0.422], ["Ga", 0.5, 0.3333, 0.422], ["Ga", 0.6667, 0.6667, 0.422], ["Ga", 0.8333, 1.0, 0.422], ["Ga", 0.6667, 0.1667, 0.422], ["Ga", 0.8333, 0.5, 0.422], ["Ga", 0.0, 0.8333, 0.422], ["Ga", 1.0, 0.3333, 0.422], ["N", 0.0, 0.5, 0.4087], ["N", 0.1667, 0.8333, 0.4087], ["N", 0.0, 0.0, 0.4087], ["N", 0.1667, 0.3333, 0.4087], ["N", 0.3333, 0.6667, 0.4087], ["N", 0.3333, 0.1667, 0.4087], ["N", 0.5, 0.5, 0.4087], ["N", 0.6667, 0.8333, 0.4087], ["N", 0.5, 0.0, 0.4087], ["N", 0.6667, 0.3333, 0.4087], ["N", 0.8333, 0.6667, 0.4087], ["N", 0.8333, 0.1667, 0.4087], ["Ga", 0.0, 0.5, 0.3679], ["Ga", 0.1667, 0.8333, 0.3679], ["Ga", 0.0, 0.0, 0.3679], ["Ga", 0.1667, 0.3333, 0.3679], ["Ga", 0.3333, 0.6667, 0.3679], ["Ga", 0.3333, 0.1667, 0.3679], ["Ga", 0.5, 0.5, 0.3679], ["Ga", 0.6667, 0.8333, 0.3679], ["Ga", 0.5, 0.0, 0.3679], ["Ga", 0.6667, 0.3333, 0.3679], ["Ga", 0.8333, 0.6667, 0.3679], ["Ga", 0.8333, 0.1667, 0.3679], ["N", 0.1667, 0.6667, 0.3546], ["N", 0.3333, 1.0, 0.3546], ["N", 0.1667, 0.1667, 0.3546], ["N", 0.3333, 0.5, 0.3546], ["N", 0.5, 0.8333, 0.3546], ["N", 0.5, 0.3333, 0.3546], ["N", 0.6667, 0.6667, 0.3546], ["N", 0.8333, 1.0, 0.3546], ["N", 0.6667, 0.1667, 0.3546], ["N", 0.8333, 0.5, 0.3546], ["N", 0.0, 0.8333, 0.3546], ["N", 1.0, 0.3333, 0.3546], ["H", 0.3333, 1.0, 0.3334], ["H", 0.1667, 0.1667, 0.3334], ["H", 0.3333, 0.5, 0.3334], ["H", 0.5, 0.8333, 0.3334], ["H", 0.6667, 0.6667, 0.3334], ["H", 0.6667, 0.1667, 0.3334], ["H", 0.8333, 0.5, 0.3334], ["H", 0.0, 0.8333, 0.3334], ["H", 1.0, 0.3333, 0.3334], ["Ga", 0.9995, 0.5026, 0.9988], ["Ga", 0.1652, 0.8301, 0.9989], ["Ga", 0.0044, 0.9967, 0.0002], ["Ga", 0.1665, 0.338, 0.0013], ["Ga", 0.331, 0.6669, 0.998], ["Ga", 0.3361, 0.1683, 0.006], ["Ga", 0.4951, 0.4996, 0.9995], ["Ga", 0.667, 0.8329, 0.0046], ["Ga", 0.5086, 0.0032, 0.9976], ["Ga", 0.6696, 0.3309, 0.0003], ["Ga", 0.8341, 0.6662, 0.0014], ["Ga", 0.838, 0.1636, 0.9988], ["N", 0.1682, 0.6673, 0.0135], ["N", 0.3369, 0.9994, 0.0116], ["N", 0.168, 0.168, 0.0136], ["N", 0.3347, 0.5048, 0.0141], ["N", 0.5007, 0.8347, 0.0126], ["N", 0.5023, 0.336, 0.0136], ["N", 0.664, 0.6643, 0.0129], ["N", 0.8367, 0.9965, 0.0138], ["N", 0.673, 0.1655, 0.0134], ["N", 0.8307, 0.4974, 0.0142], ["N", 0.0029, 0.8345, 0.0147], ["N", 0.9976, 0.3342, 0.0129], ["Ga", 0.1666, 0.6661, 0.0535], ["Ga", 0.3335, 0.9976, 0.0538], ["Ga", 0.1655, 0.167, 0.0547], ["Ga", 0.3337, 0.5017, 0.054], ["Ga", 0.4984, 0.8331, 0.0538], ["Ga", 0.5022, 0.3355, 0.0545], ["Ga", 0.6664, 0.6654, 0.0543], ["Ga", 0.8345, 0.0007, 0.0545], ["Ga", 0.668, 0.1665, 0.0536], ["Ga", 0.8336, 0.4993, 0.054], ["Ga", 0.0008, 0.8336, 0.0543], ["Ga", 0.9988, 0.3341, 0.0535], ["N", 0.0, 0.5, 0.0674], ["N", 0.1667, 0.8333, 0.0674], ["N", 0.0, 0.0, 0.0674], ["N", 0.1667, 0.3333, 0.0674], ["N", 0.3333, 0.6667, 0.0674], ["N", 0.3333, 0.1667, 0.0674], ["N", 0.5, 0.5, 0.0674], ["N", 0.6667, 0.8333, 0.0674], ["N", 0.5, 0.0, 0.0674], ["N", 0.6667, 0.3333, 0.0674], ["N", 0.8333, 0.6667, 0.0674], ["N", 0.8333, 0.1667, 0.0674], ["Ga", 0.0, 0.5, 0.1082], ["Ga", 0.1667, 0.8333, 0.1082], ["Ga", 0.0, 0.0, 0.1082], ["Ga", 0.1667, 0.3333, 0.1082], ["Ga", 0.3333, 0.6667, 0.1082], ["Ga", 0.3333, 0.1667, 0.1082], ["Ga", 0.5, 0.5, 0.1082], ["Ga", 0.6667, 0.8333, 0.1082], ["Ga", 0.5, 0.0, 0.1082], ["Ga", 0.6667, 0.3333, 0.1082], ["Ga", 0.8333, 0.6667, 0.1082], ["Ga", 0.8333, 0.1667, 0.1082], ["N", 0.1667, 0.6667, 0.1215], ["N", 0.3333, 1.0, 0.1215], ["N", 0.1667, 0.1667, 0.1215], ["N", 0.3333, 0.5, 0.1215], ["N", 0.5, 0.8333, 0.1215], ["N", 0.5, 0.3333, 0.1215], ["N", 0.6667, 0.6667, 0.1215], ["N", 0.8333, 1.0, 0.1215], ["N", 0.6667, 0.1667, 0.1215], ["N", 0.8333, 0.5, 0.1215], ["N", 0.0, 0.8333, 0.1215], ["N", 1.0, 0.3333, 0.1215], ["Ga", 0.1667, 0.6667, 0.1623], ["Ga", 0.3333, 1.0, 0.1623], ["Ga", 0.1667, 0.1667, 0.1623], ["Ga", 0.3333, 0.5, 0.1623], ["Ga", 0.5, 0.8333, 0.1623], ["Ga", 0.5, 0.3333, 0.1623], ["Ga", 0.6667, 0.6667, 0.1623], ["Ga", 0.8333, 1.0, 0.1623], ["Ga", 0.6667, 0.1667, 0.1623], ["Ga", 0.8333, 0.5, 0.1623], ["Ga", 0.0, 0.8333, 0.1623], ["Ga", 1.0, 0.3333, 0.1623], ["N", 0.0, 0.5, 0.1756], ["N", 0.1667, 0.8333, 0.1756], ["N", 0.0, 0.0, 0.1756], ["N", 0.1667, 0.3333, 0.1756], ["N", 0.3333, 0.6667, 0.1756], ["N", 0.3333, 0.1667, 0.1756], ["N", 0.5, 0.5, 0.1756], ["N", 0.6667, 0.8333, 0.1756], ["N", 0.5, 0.0, 0.1756], ["N", 0.6667, 0.3333, 0.1756], ["N", 0.8333, 0.6667, 0.1756], ["N", 0.8333, 0.1667, 0.1756], ["Ga", 0.0, 0.5, 0.2163], ["Ga", 0.1667, 0.8333, 0.2163], ["Ga", 0.0, 0.0, 0.2163], ["Ga", 0.1667, 0.3333, 0.2163], ["Ga", 0.3333, 0.6667, 0.2163], ["Ga", 0.3333, 0.1667, 0.2163], ["Ga", 0.5, 0.5, 0.2163], ["Ga", 0.6667, 0.8333, 0.2163], ["Ga", 0.5, 0.0, 0.2163], ["Ga", 0.6667, 0.3333, 0.2163], ["Ga", 0.8333, 0.6667, 0.2163], ["Ga", 0.8333, 0.1667, 0.2163], ["N", 0.1667, 0.6667, 0.2297], ["N", 0.3333, 1.0, 0.2297], ["N", 0.1667, 0.1667, 0.2297], ["N", 0.3333, 0.5, 0.2297], ["N", 0.5, 0.8333, 0.2297], ["N", 0.5, 0.3333, 0.2297], ["N", 0.6667, 0.6667, 0.2297], ["N", 0.8333, 1.0, 0.2297], ["N", 0.6667, 0.1667, 0.2297], ["N", 0.8333, 0.5, 0.2297], ["N", 0.0, 0.8333, 0.2297], ["N", 1.0, 0.3333, 0.2297], ["H", 0.3333, 1.0, 0.2509], ["H", 0.1667, 0.1667, 0.2509], ["H", 0.3333, 0.5, 0.2509], ["H", 0.5, 0.8333, 0.2509], ["H", 0.6667, 0.6667, 0.2509], ["H", 0.6667, 0.1667, 0.2509], ["H", 0.8333, 0.5, 0.2509], ["H", 0.0, 0.8333, 0.2509], ["H", 1.0, 0.3333, 0.2509], ["O", 0.7205, 0.7637, 0.7134], ["O", 0.0724, 0.2132, 0.6592], ["O", 0.683, 0.0959, 0.8337], ["O", 0.2997, 0.8098, 0.6623], ["O", 0.9111, 0.3815, 0.7327], ["O", 0.829, 0.6458, 0.6239], ["Mg", 0.156, 0.0898, 0.9282], ["O", 0.9989, 0.9245, 0.6992], ["O", 0.86, 0.1285, 0.9626], ["O", 0.9895, 0.5382, 0.9624], ["O", 0.827, 0.6022, 0.8727], ["Si", 0.5333, 0.5104, 0.7833], ["O", 0.6928, 0.3805, 0.6287], ["O", 0.5968, 0.903, 0.7914], ["O", 0.3291, 0.6957, 0.7856], ["O", 0.3299, 0.138, 0.7887], ["O", 0.0933, 0.6079, 0.7615], ["O", 0.1933, 0.7997, 0.858], ["O", 0.4667, 0.4818, 0.9618], ["Si", 0.4918, 0.7462, 0.781], ["O", 0.1911, 0.5783, 0.694], ["Si", 0.983, 0.6511, 0.636], ["O", 0.5306, 0.6413, 0.7969], ["O", 0.2413, 0.2712, 0.6173], ["O", 0.215, 0.1519, 0.7169], ["O", 0.0081, 0.0131, 0.753], ["O", 0.9298, 0.6127, 0.7227], ["O", 0.3735, 0.3863, 0.7796], ["O", 0.85, 0.678, 0.9645], ["Si", 0.6051, 0.1641, 0.9425], ["Mg", 0.9922, 0.5004, 0.6968], ["O", 0.3998, 0.0629, 0.7014], ["Si", 0.9706, 0.0742, 0.7812], ["O", 0.3112, 0.2744, 0.9338], ["Si", 0.4814, 0.4566, 0.6843], ["Mg", 0.6592, 0.8964, 0.7005], ["O", 0.9495, 0.004, 0.8591], ["Si", 0.9422, 0.1825, 0.6792], ["O", 0.7822, 0.3597, 0.82], ["O", 0.5081, 0.7795, 0.9179], ["Si", 0.6722, 0.514, 0.6364], ["Si", 0.2847, 0.2485, 0.7989], ["O", 0.1759, 0.3626, 0.9646], ["O", 0.5248, 0.7385, 0.7477], ["Si", 0.6958, 0.6287, 0.8668], ["O", 0.9725, 0.0697, 0.9146], ["Si", 0.8912, 0.0233, 0.9455], ["O", 0.7934, 0.0337, 0.6682], ["Si", 0.9865, 0.677, 0.9523], ["O", 0.4803, 0.165, 0.9247], ["Si", 0.3473, 0.6785, 0.9279], ["O", 0.8281, 0.494, 0.7726], ["Si", 0.4507, 0.1008, 0.7832], ["O", 0.5336, 0.2412, 0.8372], ["O", 0.6272, 0.0413, 0.7192], ["O", 0.552, 0.5146, 0.6187], ["Si", 0.2342, 0.2616, 0.6512], ["O", 0.0, 0.8173, 0.8327], ["O", 0.3312, 0.2939, 0.8314], ["O", 0.7526, 0.8709, 0.9407], ["O", 0.5594, 0.9606, 0.637], ["O", 0.5504, 0.0241, 0.9609], ["Si", 0.3339, 0.1611, 0.6957], ["O", 0.2737, 0.1486, 0.6636], ["Mg", 0.3748, 0.8211, 0.8706], ["O", 0.1021, 0.7895, 0.6212], ["Si", 0.0449, 0.0482, 0.7204], ["Si", 0.3148, 0.7297, 0.6908], ["O", 0.9135, 0.2151, 0.8821], ["O", 0.6373, 0.5322, 0.6684], ["O", 0.0858, 0.6124, 0.818], ["Si", 0.9377, 0.523, 0.7481], ["O", 0.4492, 0.0119, 0.8809], ["O", 0.4864, 0.8257, 0.8411], ["Si", 0.844, 0.54, 0.9022], ["O", 0.808, 0.1632, 0.6217], ["O", 0.4781, 0.149, 0.6083], ["O", 0.8763, 0.1369, 0.7726], ["O", 0.9835, 0.5118, 0.6224], ["Si", 0.677, 0.2354, 0.8407], ["O", 0.7372, 0.8877, 0.6203], ["Si", 0.4284, 0.8068, 0.6467], ["O", 0.7137, 0.2745, 0.8729], ["Si", 0.3107, 0.4106, 0.9453], ["O", 0.6285, 0.2934, 0.9637], ["O", 0.3666, 0.8281, 0.7177], ["O", 0.3979, 0.2344, 0.8811], ["Si", 0.3874, 0.0944, 0.8955], ["O", 0.454, 0.01, 0.8087], ["O", 0.9223, 0.4475, 0.9005], ["Mg", 0.8383, 0.3401, 0.6421], ["O", 0.9606, 0.1391, 0.7106], ["Mg", 0.5272, 0.3646, 0.9345], ["O", 0.4738, 0.5527, 0.7082], ["O", 0.6105, 0.5559, 0.7531], ["Mg", 0.811, 0.1851, 0.7411], ["O", 0.4689, 0.3177, 0.6978], ["O", 0.747, 0.7521, 0.8439], ["O", 0.3385, 0.6952, 0.9613], ["Si", 0.5545, 0.9522, 0.8203], ["O", 0.8953, 0.9485, 0.8047], ["O", 0.1304, 0.8177, 0.9617], ["Si", 0.8238, 0.2818, 0.8952], ["O", 0.9732, 0.6835, 0.9182], ["O", 0.1205, 0.1866, 0.7955], ["O", 0.6677, 0.6885, 0.8961], ["Mg", 0.1487, 0.8009, 0.8967], ["Si", 0.4574, 0.3173, 0.8518], ["O", 0.3489, 0.4128, 0.6638], ["O", 0.7316, 0.9505, 0.8907], ["Si", 0.1779, 0.683, 0.7891], ["Si", 0.7263, 0.0083, 0.6366], ["O", 0.4236, 0.018, 0.7542], ["Si", 0.6624, 0.8157, 0.911], ["O", 0.192, 0.8345, 0.798], ["O", 0.3166, 0.5185, 0.9222], ["O", 0.2255, 0.9974, 0.9061], ["Si", 0.8982, 0.8814, 0.834], ["O", 0.2635, 0.7224, 0.9074], ["O", 0.4791, 0.7647, 0.6762], ["O", 0.9463, 0.6175, 0.6679], ["O", 0.5569, 0.483, 0.8592], ["O", 0.3786, 0.6966, 0.6219], ["Si", 0.7111, 0.3892, 0.7934], ["Si", 0.4619, 0.995, 0.7234], ["Si", 0.5874, 0.653, 0.7312], ["O", 0.6229, 0.4646, 0.8025], ["O", 0.6049, 0.2415, 0.778], ["O", 0.0171, 0.0131, 0.9618], ["O", 0.7376, 0.1985, 0.923], ["Si", 0.8924, 0.0603, 0.8837], ["Mg", 0.8841, 0.7293, 0.7017], ["O", 0.9076, 0.307, 0.6761], ["Si", 0.1159, 0.7697, 0.8286], ["O", 0.7034, 0.4675, 0.9185]]}, "definitions": "The barrier for holes is the channel's valence edge less the insulator's, and that for electrons is the insulator's conduction edge less the channel's. By our own rule, the glass's valence edge passes over one filled level for every 20 anions, which in oxides usually puts it 0.2 to 0.7 eV under the highest, and with nitrogen can put it further. Its conduction edge passes over up to as many empty levels that are spread over fewer than ten atoms.", "run_times": ["r²SCAN and HSE06 on the channel's crystal (4 atoms): 11 s on 16 vCPUs (Intel Xeon).", "melt, quench and vibrations of the glass with PET-MAD, 6 runs (112 atoms): 4,597 to 8,632 s each on 4 vCPUs (AMD EPYC).", "r²SCAN relaxation of the glass in the DFT code, 6 runs (112 atoms): 106 to 1,488 s each on 16 vCPUs (AMD EPYC, Intel Xeon).", "levels of the glass in the DFT code, once with HSE06 and twice with dielectric-dependent PBE0, 6 runs (112 atoms): 199 to 477 s each on 16 vCPUs (AMD EPYC, Intel Xeon).", "melt and quench of the insulator on the channel with PET-MAD, 10 runs (303 atoms): 813 to 2,478 s each on 16 vCPUs (AMD EPYC, Intel Xeon).", "r²SCAN relaxation of the stack in the DFT code, 10 runs (393 atoms): 374 to 812 s each on 16 vCPUs (AMD EPYC, Intel Xeon)."]}